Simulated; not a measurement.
{"formula": "Ba3SrCl4F4", "space_group": "P4mm", "property": "refractive index and optical absorption", "method": {"name": "r²SCAN by independent particles, moved to HSE06's gap, without excitons, local fields, phonons or spin–orbit coupling", "program": "dft", "known_error": "In our tests on 54 crystals with direct gaps over 1.2 eV, it missed the refractive index measured below the gap by 3% on average, while Abbe numbers were about a quarter too high, and absorption near the edge was often only half the measured."}, "notes": ["The onsets rest on HSE06's gap, which is too narrow in such halides, and leave out excitons, which lower a real edge and so take back part of that error. In our tests on five, that gap lay from 1.5 eV under the measured edge of absorption to 0.3 above it.", "The remaining notes are on the crystal's structure and ground state.", "The gap of a halide in r²SCAN is typically 25 to 35% too narrow, by our tests."], "values": {"refractive_index_at_long_wavelengths": 1.68, "electronic_permittivity": 2.83, "refractive_index_at_589_nm": 1.7, "refractive_index_at_589_nm_by_polarisation": {"across c": 1.7, "along c": 1.69}, "birefringence_at_long_wavelengths": 0.011, "birefringence_at_589_nm": 0.012, "abbe_number": 57, "onset_of_direct_absorption_at_1_per_μm_eV": 7.56, "onset_above_band_gap_eV": 0.8, "onset_of_direct_absorption_at_10_per_μm_eV": 8.02, "direct_absorption_at_589_nm_per_μm": 0, "efficiency_of_an_ideal_solar_cell_0.5_μm_thick_by_direct_absorption_percent": 0.0}, "structure": {"cell": {"a": 4.339, "c": 14.357}, "sites": [["Ba", "1a", 0, 0, 0], ["Ba", "1a", 0, 0, 0.4868], ["Ba", "1b", 0.5, 0.5, 0.6974], ["Sr", "1b", 0.5, 0.5, 0.1953], ["Cl", "1a", 0, 0, 0.2661], ["Cl", "1a", 0, 0, 0.7737], ["Cl", "1b", 0.5, 0.5, 0.4096], ["Cl", "1b", 0.5, 0.5, 0.925], ["F", "2c", 0.5, 0, 0.1044], ["F", "2c", 0.5, 0, 0.5924]], "relaxed_in": "r²SCAN", "starting_structure": "a calculated one from the Materials Project"}, "ground_state": {"method": "r²SCAN", "program": "dft", "energy_above_hull_meV_per_atom": 9, "magnetic_order": "none"}, "notes_on_the_results": {"notes": ["Every transition is moved up by 0.83 eV, which makes the least direct gap 6.75 eV, as in HSE06. That is also its band gap.", "The transition across r²SCAN's least direct gap, at Γ, is forbidden or nearly so: its Kane energy 2|p|²/m is under 0.01 eV. The first transition at that point whose mean Kane energy is 1 eV or more lies 0.82 eV higher.", "Direct absorption that is under 1 per μm, but can still matter in a thick piece, begins at the least direct gap of 6.75 eV.", "Some polarisation reaches 1 per μm at 7.54 eV, and at 7.71 eV all of them do, a spread of 0.17 eV. By axis, it is first reached at 7.54 eV across c and 7.71 eV along c.", "Up to 14 eV, the mean ε₂, smoothed by 0.1 eV, has peaks of 6.4 at 9.0 eV, 5.2 at 10.2 eV and 2.6 at 12.7 eV."]}, "run_times": {"this_property": ["HSE06 single point with band energies (12 atoms, 18 k-points, bands at 4 k-points): 11 s on 16 vCPUs (Intel Xeon).", "r²SCAN single point with independent-particle optics (12 atoms, 64 k-points, 16-point k-mesh for the optics, 123 bands, k·p interpolation between the k-points): 80 s on 4 vCPUs (Intel Xeon).", "r²SCAN single point with independent-particle optics (12 atoms, 64 k-points, 1 k-point for the optics, 53 empty bands): 35 s on 4 vCPUs (Intel Xeon).", "Together these used 11 vCPU-minutes."]}}